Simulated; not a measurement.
{"formula": "LaGd2Mg3Ir2Pt", "space_group": "Amm2", "property": "Mössbauer parameters", "of": {"nucleus": "155Gd"}, "method": {"name": "r²SCAN", "program": "dft", "known_error": "In our tests its isomer shifts missed 17 measured ones by 0.02 mm/s on average, of a range of 0.7."}, "notes": ["The parameters are for atoms at rest. Velocities are for the γ ray of 86.5 keV. The coupling is eQVzz, for the ground level's tabulated quadrupole moment Q of +1270 mb (Stone, IAEA, INDC(NDS)-0833, 2021).", "The isomer shift is against a source in SmPd₃, from the density at the nucleus by a straight line that is fitted to the measured shifts of 17 sites. Thirteen of those sites are in closely related silicides, and none is in an oxide. In our tests on three metals, Vzz was 0.4 to 1.6 times the measured one.", "Spin–orbit coupling is left out, which can move the gradients at and beside Gd, Ir and Pt. In our tests it moved some heavy elements' by next to nothing, and Bi's in Bi₂Se₃ by over half.", "The gradients are those of the magnetic state, whose order, uneven filling of the orbitals or slight distortion can give a site a gradient or an asymmetry that the structure's symmetry forbids.", "Where the asymmetry is near 1, the signs and Vzz's axis say little.", "The remaining notes are on the crystal's structure and ground state.", "r²SCAN can choose the wrong magnetic order in a metal."], "structure": {"cell": {"a": 4.076, "b": 12.758, "c": 7.45}, "sites": [["La", "2a", 0, 0, 0], ["Gd", "4d", 0, 0.2078, 0.371], ["Mg", "2b", 0.5, 0, 0.3394], ["Mg", "4e", 0.5, 0.1233, 0.6967], ["Ir", "4e", 0.5, 0.1692, 0.0764], ["Pt", "2a", 0, 0, 0.5713]], "relaxed_in": "r²SCAN", "starting_structure": "a calculated one from the Open Quantum Materials Database"}, "values": {"sites": {"Gd": {"isomer_shift_mm_per_s": 0.17, "quadrupole_coupling_mm_per_s": 2.39, "Vzz_1e21_V_per_m2": 5.44, "asymmetry": 0.92, "Vzz_axis": "towards a neighbouring Pt"}}}, "ground_state": {"method": "r²SCAN", "program": "dft", "energy_above_hull_meV_per_atom": 0, "magnetic_order": "antiferromagnetic"}, "notes_on_the_results": {"notes": ["No hyperfine field is given, since in our tests at Eu and Gd its contact part was 3 to 8 times the whole measured field."]}, "run_times": {"this_property": ["r²SCAN single point with electric field gradients, 2 runs (18 atoms, spin-polarised): 39 s (240 k-points) and 62 s (576 k-points) on 16 vCPUs (AMD EPYC)."]}}